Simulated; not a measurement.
{"material": "amorphous TiO₂", "defect": "O vacancy", "method": "These results are calculated by density functional theory, in the hybrid HSE06 unless a key names another functional. The film is modelled by 6 periodic cells, with no surface, which were chosen from 8 for a low energy and a wide gap. First the learned potential PET-MAD-S 1.6 quenched them from the melt at about 50 K/ps, with springs to keep hot anions from pairing. r²SCAN then aged each by keeping whichever of over 100 local disturbances lowered it, and r²SCAN+rVV10 relaxed it to zero stress. Plain r²SCAN then relaxed its atoms once more. Each site is a random O atom of a cell. The film only relaxes about the defect, and isn't melted or annealed with it. The search can move the defect by a bond or more, and to another place at each charge. Our plane-wave PAW DFT code relaxed each charge at fixed volume and spin, first in r²SCAN (500 eV) from distorted starts and from the neighbouring charges' structures, and then in HSE06 (450 eV) from the best of those, at Γ. Spin–orbit coupling and zero-point motion are left out. Charged cells have Kumagai and Oba's correction, and vertical levels that of Gake et al., both in our own code, with the film's dielectric constants from perturbation theory in r²SCAN, at Γ in one to three of its cells. A carrier that is trapped away from the defect gets a point charge of its own, even in a neutral cell. Where such a neutral has one pair and no spin, the defect's point charge is shifted by the dipole of the ions' moves. With a distant carrier the correction is rough, and can be off by more than the error stated below.", "known_error": "In our tests, mostly on vacancies, H and main-group guests in oxides and nitrides, a site's thermodynamic level in HSE06 moved by 0.05 eV in VASP at the same structures (root mean square), by 0.2 in a cell four times as large, and by 0.2 with 60% more starts, which moved a mean of six sites by 0.1. Most hardly moved, and a few by 1 eV or more. Those starts moved HSE06's vertical levels by 0.4 eV, and formation energies in both HSE06 and r²SCAN by 0.2, apart from two sites in Si₃N₄. Where we compared them, HSE06's gaps of such cells lay from about 1.5 eV under measured ones (SiO₂ and AlN) to about 1 over (Nb₂O₅), so whether a level near an edge is in a real film's gap isn't settled.", "check_against_measurements": "In HSE06, eleven vertical levels in amorphous oxides were 0.9 eV from measured absorption, photoemission and detrapping energies (root mean square), which misses our bar of 0.6, though an absorption also has the attraction that these leave out. The error in a change was 1.2 eV, against 2.1 for predicting none. HSE06's thermodynamic levels in two silicate glasses failed against redox potentials in melts: under 80% of pairs were in order, and changes were worse than predicting none. A melt compensates each charge and these cells don't, and the errors follow the defect's charge, by about 1 eV for each unit.", "definitions": "A level is the Fermi level at which two relaxed charges are equal in energy, whatever barrier lies between them. A vertical level keeps the atoms of its first charge, and has no attraction between electron and hole. Each method's edges are its own highest filled and lowest empty levels of the same cell with nothing added. They can be tail states, and they and the film's own traps can lie on the miscoordinated atoms that a fast quench leaves. U is the level at which a charge gains an electron less that at which it loses one. It is given only at sites where every carrier is on or beside the defect, so its mean needn't be the difference of the mean levels. A carrier counts as spread if under about half of it lies in a sphere of 15 atoms' volume. So small a cell can't hold a shallow, hydrogen-like state. A state with no unpaired electron is spin-restricted. Each method has its own state of each charge, which is the lowest that it found before any correction, except that one with a spread carrier has to be 0.7 eV lower to count, and one with a carrier trapped elsewhere 0.5 eV. Charges that weren't tried can be lower, as the film itself can trap further carriers. A bond is any contact within 0.45 Å of the covalent radii's sum that no third atom bridges at over 80°. But two cations, or two anions, that have two N or O neighbours in common count as bonded only if they share a filled orbital near the gap. Formation energies have the Fermi level at the method's own valence edge, and exchange atoms with O₂ molecules. They leave out what the glass itself gained, where undoing the defect shows a gain. That as first relaxed is of the vacancy where it was made, with no search. An atom's spin or share is that in its Voronoi cell. Where a state lists contacts between the film's cations, two that have an N or O neighbour in common appear only if they share a filled orbital near the gap. A real bond can be missing from that list.", "charges_tried": ["+2", "+1", "0", "−1", "−2"], "site": "4 of 12", "place_angstrom": [2.16, 7.64, 7.29], "bonds_of_the_O_that_was_there_in_r2scan": "Ti at 1.73, Ti at 1.87 Å", "the_host_cells_atoms_by_number_of_bonds_in_r2scan": {"O": {"2": 16, "3": 46, "4": 10}, "Ti": {"4": 2, "5": 7, "6": 22, "7": 5}}, "structure_before_relaxing_made_from_the_r2scan_host": {"lattice_angstrom": [[10.589, 0.21, 0.247], [0.209, 10.843, 0.093], [0.248, 0.098, 10.787]], "positions_angstrom": {"O1": [4.36, 4.48, 0.69], "O2": [4.4, 3.55, 3.91], "O3": [6.6, 5.68, 9.8], "O4": [8.26, 1.69, 6.59], "O5": [0.23, 1.23, 9.55], "O6": [7.53, 3.65, 0.26], "O7": [5.27, 7.75, 9.95], "O8": [6.3, 8.4, 4.4], "O9": [2.71, 1.0, 9.96], "O10": [9.65, 1.86, 1.42], "O11": [5.15, 6.38, 3.42], "O12": [9.17, 4.1, 5.79], "O13": [9.73, 1.47, 4.36], "O14": [6.7, 1.44, 4.33], "O15": [5.92, 8.26, 1.43], "O16": [1.65, 4.91, 0.65], "O17": [1.21, 3.0, 5.16], "O18": [9.97, 8.36, 7.82], "O19": [5.02, 11.01, 8.32], "O20": [1.53, 2.36, 2.55], "O21": [9.52, 4.67, 0.93], "O22": [6.15, 6.33, 6.13], "O23": [5.36, 10.74, 5.59], "O24": [3.48, 8.51, 4.7], "O25": [8.58, 3.46, 3.26], "O26": [1.55, 10.95, 1.4], "O27": [8.72, 2.81, 9.04], "O28": [8.7, 8.13, 2.75], "O29": [2.65, 4.91, 3.05], "O30": [4.94, 8.17, 7.07], "O31": [1.84, 6.01, 9.26], "O32": [10.25, 10.26, 3.14], "O33": [4.23, 5.68, 8.46], "O34": [10.91, 2.48, 7.53], "O35": [5.1, 2.55, 6.89], "O36": [10.17, 9.68, 0.49], "O37": [9.34, 7.13, 9.93], "O38": [0.26, 6.91, 0.8], "O39": [6.67, 3.71, 5.25], "O40": [6.74, 1.2, 0.63], "O41": [2.88, 9.31, 10.65], "O42": [2.73, 1.71, 7.47], "O43": [11.11, 8.79, 5.41], "O44": [5.82, 2.89, 9.52], "O45": [7.45, 5.16, 7.65], "O46": [3.3, 1.69, 4.91], "O47": [8.9, 10.67, 8.82], "O48": [8.42, 9.99, 5.31], "O49": [7.3, 6.3, 1.31], "O50": [4.2, 1.84, 1.37], "O51": [4.95, 10.31, 0.23], "O52": [2.67, 10.22, 6.71], "O53": [0.58, 3.67, 9.79], "O54": [10.02, 5.3, 8.28], "O55": [1.89, 4.13, 7.5], "O56": [6.98, 10.3, 2.7], "O57": [10.8, 6.26, 3.55], "O58": [3.26, 3.32, 9.47], "O59": [7.68, 5.84, 3.73], "O60": [0.97, 5.72, 5.89], "O61": [1.43, 8.18, 2.59], "O62": [10.82, 11.07, 6.74], "O63": [1.62, 10.93, 4.31], "O64": [6.15, 3.85, 2.23], "O65": [8.93, 6.74, 6.02], "O66": [0.88, 9.55, 8.85], "O67": [3.35, 6.85, 1.35], "O68": [7.35, 7.69, 8.48], "O69": [3.64, 5.91, 5.79], "O70": [7.95, 9.17, 10.67], "O71": [3.68, 9.83, 2.31], "Ti72": [6.67, 10.25, 0.93], "Ti73": [4.72, 7.19, 5.14], "Ti74": [4.5, 4.93, 2.55], "Ti75": [3.33, 4.97, 10.17], "Ti76": [9.33, 1.34, 7.91], "Ti77": [10.54, 7.0, 5.12], "Ti78": [0.19, 1.1, 2.45], "Ti79": [3.29, 0.39, 0.86], "Ti80": [7.06, 7.41, 10.6], "Ti81": [7.59, 5.26, 5.56], "Ti82": [10.26, 8.7, 2.05], "Ti83": [9.67, 3.01, 10.75], "Ti84": [5.87, 6.61, 8.03], "Ti85": [2.47, 3.14, 3.86], "Ti86": [4.48, 9.92, 6.96], "Ti87": [1.69, 1.22, 5.97], "Ti88": [2.62, 5.83, 7.33], "Ti89": [1.63, 6.22, 1.99], "Ti90": [8.24, 2.57, 4.84], "Ti91": [4.11, 8.37, 0.59], "Ti92": [1.15, 9.03, 7.07], "Ti93": [7.24, 4.03, 9.18], "Ti94": [2.43, 9.41, 3.56], "Ti95": [5.74, 2.72, 0.76], "Ti96": [8.95, 6.79, 8.0], "Ti97": [1.48, 10.5, 10.35], "Ti98": [6.82, 10.24, 4.49], "Ti99": [10.8, 4.31, 6.84], "Ti100": [9.6, 9.2, 9.55], "Ti101": [10.9, 5.87, 10.48], "Ti102": [1.59, 2.42, 8.87], "Ti103": [5.2, 2.29, 5.07], "Ti104": [4.44, 1.93, 8.4], "Ti105": [7.01, 7.44, 2.92], "Ti106": [10.11, 10.49, 5.02], "Ti107": [7.96, 4.62, 2.05]}}, "gap_in_hse06_ev": 4.23, "gap_in_r2scan_ev": 2.96, "levels": [{"charges": "+2/+1", "above_valence_edge_in_hse06_ev": 3.24, "below_conduction_edge_in_hse06_ev": 1.0, "above_valence_edge_in_r2scan_ev": 2.77, "notes_on_hse06": ["Here a carrier lies mainly on the film's atoms beyond the defect's first neighbours at charge +1, in a trap that the film has anyway or that the defect made, or the defect has moved."]}, {"charges": "+1/0", "above_valence_edge_in_hse06_ev": 3.5, "below_conduction_edge_in_hse06_ev": 0.74, "above_valence_edge_in_r2scan_ev": 2.86, "notes_on_hse06": ["Here a carrier lies mainly on the film's atoms beyond the defect's first neighbours at charge +1 and 0, in a trap that the film has anyway or that the defect made, or the defect has moved."]}, {"charges": "0/−1", "above_valence_edge_in_hse06_ev": 3.58, "below_conduction_edge_in_hse06_ev": 0.65, "above_valence_edge_in_r2scan_ev": 2.89, "notes_on_hse06": ["Here a carrier lies mainly on the film's atoms beyond the defect's first neighbours at charge 0 and −1, in a trap that the film has anyway or that the defect made, or the defect has moved."]}, {"charges": "−1/−2", "above_valence_edge_in_hse06_ev": 3.88, "below_conduction_edge_in_hse06_ev": 0.36, "above_valence_edge_in_r2scan_ev": 3.22, "notes_on_hse06": ["Here a carrier lies mainly on the film's atoms beyond the defect's first neighbours at charge −1 and −2, in a trap that the film has anyway or that the defect made, or the defect has moved."]}], "neutral_formation_energy_as_first_relaxed_in_hse06_ev": 3.98, "neutral_formation_energy_as_first_relaxed_in_r2scan_ev": 4.61, "states_in_hse06": [{"charge": "+2", "unpaired_electrons": 0, "lowest_of_the_charges_tried_at_fermi_levels": "below 3.24 eV", "formation_energy_in_hse06_ev": -4.11, "formation_energy_in_r2scan_ev": -2.26, "correction_included_in_hse06_ev": 0.0, "O_atoms_that_moved_over_1.2_angstrom_and_may_have_moved_the_defect": 1, "unpaired_electrons_tried_in_either_method": [0], "starts": {"HSE06": 1, "r²SCAN": 6}, "largest_force_ev_per_angstrom": 0.041, "relaxed_positions_of_atoms_that_moved_over_0.15_angstrom": {"O2": [4.29, 3.72, 3.86], "O16": [1.78, 5.42, -0.08], "O23": [5.31, 10.52, 5.6], "O29": [2.52, 4.89, 2.75], "O31": [2.01, 7.47, 7.49], "O37": [9.17, 7.04, 9.98], "O54": [10.13, 5.42, 8.36], "O55": [1.89, 4.25, 7.64], "O57": [10.84, 6.49, 3.49], "O60": [1.02, 5.62, 5.79], "O61": [1.5, 8.22, 2.43], "O69": [3.67, 5.88, 5.62], "Ti75": [3.58, 4.88, 10.01], "Ti88": [2.67, 5.82, 7.06], "Ti89": [1.7, 6.37, 1.8], "Ti101": [10.61, 5.79, 10.56], "Ti103": [5.19, 2.49, 5.01]}}, {"charge": "+1", "unpaired_electrons": 1, "carriers": "some trapped elsewhere in the film", "lowest_of_the_charges_tried_at_fermi_levels": "above 3.24 eV and below 3.50 eV", "formation_energy_in_hse06_ev": -0.87, "formation_energy_in_r2scan_ev": 0.51, "correction_included_in_hse06_ev": 0.01, "O_atoms_that_moved_over_1.2_angstrom_and_may_have_moved_the_defect": 1, "atoms_with_most_spin": [{"atom": "Ti87", "spin": 0.88, "from_where_the_vacancy_was_made_angstrom": 4.5, "bonds": "O at 1.99, O at 2.03, O at 2.12, O at 2.15, O at 2.18, O at 2.22, O at 2.33 Å"}], "other_minima": [{"uncorrected_energy_over_this_in_hse06_ev": 0.64, "unpaired_electrons": 1, "carriers": "on or beside the defect"}, {"uncorrected_energy_over_this_in_hse06_ev": 0.87, "unpaired_electrons": 1, "carriers": "on or beside the defect"}], "unpaired_electrons_tried_in_either_method": [1], "starts": {"HSE06": 3, "r²SCAN": 13}, "largest_force_ev_per_angstrom": 0.013, "relaxed_positions_of_atoms_that_moved_over_0.15_angstrom": {"O2": [4.32, 3.82, 3.9], "O16": [1.77, 5.43, -0.1], "O17": [1.31, 3.12, 5.21], "O23": [5.3, 10.5, 5.6], "O29": [2.53, 4.86, 2.7], "O31": [2.01, 7.49, 7.55], "O37": [9.14, 7.1, 10.0], "O46": [3.44, 1.79, 4.75], "O52": [2.66, 10.08, 6.81], "O54": [10.15, 5.46, 8.47], "O55": [1.89, 4.28, 7.67], "O57": [10.87, 6.41, 3.49], "O61": [1.46, 8.19, 2.43], "Ti74": [4.41, 5.05, 2.45], "Ti75": [3.58, 4.87, 10.01], "Ti88": [2.66, 5.85, 7.08], "Ti89": [1.66, 6.35, 1.8], "Ti101": [10.62, 5.78, 10.51], "Ti103": [5.2, 2.51, 4.99]}}, {"charge": "0", "unpaired_electrons": 2, "carriers": "some trapped elsewhere in the film", "lowest_of_the_charges_tried_at_fermi_levels": "above 3.50 eV and below 3.58 eV", "formation_energy_in_hse06_ev": 2.62, "formation_energy_in_r2scan_ev": 3.37, "correction_included_in_hse06_ev": 0.02, "O_atoms_that_moved_over_1.2_angstrom_and_may_have_moved_the_defect": 1, "atoms_with_most_spin": [{"atom": "Ti87", "spin": 0.88, "from_where_the_vacancy_was_made_angstrom": 4.5, "bonds": "O at 1.99, O at 2.02, O at 2.12, O at 2.12, O at 2.22, O at 2.22, O at 2.32 Å"}, {"atom": "Ti101", "spin": 0.83, "from_where_the_vacancy_was_made_angstrom": 4.2, "bonds": "O at 1.95, O at 2.04, O at 2.07, O at 2.08, O at 2.08, O at 2.21 Å"}], "other_minima": [{"uncorrected_energy_over_this_in_hse06_ev": 0.85, "unpaired_electrons": 0}, {"uncorrected_energy_over_this_in_hse06_ev": 1.38, "unpaired_electrons": 2}], "unpaired_electrons_tried_in_either_method": [0, 2], "starts": {"HSE06": 3, "r²SCAN": 20}, "largest_force_ev_per_angstrom": 0.041, "relaxed_positions_of_atoms_that_moved_over_0.15_angstrom": {"O2": [4.32, 3.8, 3.91], "O14": [6.64, 1.45, 4.47], "O16": [1.81, 5.44, -0.08], "O17": [1.33, 3.13, 5.22], "O23": [5.3, 10.49, 5.6], "O29": [2.54, 4.84, 2.7], "O31": [2.01, 7.47, 7.54], "O37": [9.14, 7.12, 9.94], "O46": [3.44, 1.77, 4.76], "O52": [2.67, 10.07, 6.83], "O54": [10.09, 5.42, 8.34], "O55": [1.89, 4.3, 7.69], "O56": [6.86, 10.38, 2.73], "O58": [3.32, 3.18, 9.47], "O67": [3.46, 6.86, 1.47], "O69": [3.67, 5.9, 5.63], "Ti74": [4.42, 5.03, 2.46], "Ti75": [3.58, 4.87, 10.0], "Ti88": [2.66, 5.84, 7.08], "Ti89": [1.66, 6.35, 1.81], "Ti101": [10.63, 5.77, 10.46], "Ti103": [5.19, 2.5, 4.99]}}, {"charge": "−1", "unpaired_electrons": 1, "carriers": "some trapped elsewhere in the film", "lowest_of_the_charges_tried_at_fermi_levels": "above 3.58 eV and below 3.88 eV", "formation_energy_in_hse06_ev": 6.21, "formation_energy_in_r2scan_ev": 6.26, "correction_included_in_hse06_ev": 0.05, "O_atoms_that_moved_over_1.2_angstrom_and_may_have_moved_the_defect": 1, "atoms_with_most_spin": [{"atom": "Ti87", "spin": 0.88, "from_where_the_vacancy_was_made_angstrom": 4.5, "bonds": "O at 1.98, O at 2.03, O at 2.12, O at 2.13, O at 2.21, O at 2.22, O at 2.31 Å"}, {"atom": "Ti101", "spin": -0.84, "from_where_the_vacancy_was_made_angstrom": 4.2, "bonds": "O at 1.94, O at 2.05, O at 2.07, O at 2.08, O at 2.08, O at 2.21 Å"}, {"atom": "Ti93", "spin": 0.8, "from_where_the_vacancy_was_made_angstrom": 6.6, "bonds": "O at 1.93, O at 1.95, O at 1.97, O at 2.00, O at 2.09 Å"}], "other_minima": [{"uncorrected_energy_over_this_in_hse06_ev": 0.01, "unpaired_electrons": 3}], "unpaired_electrons_tried_in_either_method": [1, 3], "starts": {"HSE06": 2, "r²SCAN": 22}, "largest_force_ev_per_angstrom": 0.016, "relaxed_positions_of_atoms_that_moved_over_0.15_angstrom": {"O2": [4.32, 3.82, 3.94], "O14": [6.64, 1.47, 4.49], "O16": [1.8, 5.44, -0.08], "O17": [1.33, 3.14, 5.22], "O23": [5.3, 10.5, 5.6], "O29": [2.54, 4.83, 2.69], "O31": [2.01, 7.48, 7.55], "O37": [9.15, 7.14, 9.91], "O45": [7.54, 5.32, 7.61], "O46": [3.45, 1.78, 4.78], "O52": [2.66, 10.08, 6.83], "O55": [1.89, 4.31, 7.68], "O67": [3.45, 6.86, 1.47], "O68": [7.29, 7.78, 8.38], "O69": [3.65, 5.93, 5.61], "Ti75": [3.58, 4.88, 10.0], "Ti88": [2.67, 5.86, 7.08], "Ti89": [1.66, 6.33, 1.8], "Ti101": [10.62, 5.77, 10.45], "Ti103": [5.19, 2.51, 5.03]}}, {"charge": "−2", "unpaired_electrons": 4, "carriers": "some trapped elsewhere in the film", "lowest_of_the_charges_tried_at_fermi_levels": "above 3.88 eV", "formation_energy_in_hse06_ev": 10.08, "formation_energy_in_r2scan_ev": 9.47, "correction_included_in_hse06_ev": 0.2, "O_atoms_that_moved_over_1.2_angstrom_and_may_have_moved_the_defect": 1, "atoms_with_most_spin": [{"atom": "Ti87", "spin": 0.88, "from_where_the_vacancy_was_made_angstrom": 4.6, "bonds": "O at 1.98, O at 2.03, O at 2.11, O at 2.13, O at 2.22, O at 2.23, O at 2.30 Å"}, {"atom": "Ti84", "spin": 0.84, "from_where_the_vacancy_was_made_angstrom": 3.9, "bonds": "O at 1.95, O at 2.01, O at 2.08, O at 2.10, O at 2.13, O at 2.26, O at 2.30 Å"}, {"atom": "Ti101", "spin": 0.82, "from_where_the_vacancy_was_made_angstrom": 4.2, "bonds": "O at 1.93, O at 2.03, O at 2.05, O at 2.05, O at 2.10, O at 2.22 Å"}, {"atom": "Ti95", "spin": 0.79, "from_where_the_vacancy_was_made_angstrom": 7.4, "bonds": "O at 1.91, O at 1.98, O at 2.03, O at 2.06, O at 2.13, O at 2.19 Å"}], "other_minima": [{"uncorrected_energy_over_this_in_hse06_ev": 0.2, "unpaired_electrons": 2}, {"uncorrected_energy_over_this_in_hse06_ev": 1.51, "unpaired_electrons": 0}], "unpaired_electrons_tried_in_either_method": [0, 2, 4], "starts": {"HSE06": 4, "r²SCAN": 28}, "largest_force_ev_per_angstrom": 0.047, "relaxed_positions_of_atoms_that_moved_over_0.15_angstrom": {"O2": [4.31, 3.81, 3.9], "O9": [2.63, 0.85, 9.96], "O16": [1.77, 5.43, -0.03], "O17": [1.33, 3.14, 5.22], "O20": [1.4, 2.34, 2.62], "O21": [9.56, 4.56, 1.06], "O23": [5.28, 10.55, 5.53], "O29": [2.53, 4.84, 2.7], "O31": [2.01, 7.49, 7.53], "O33": [4.03, 5.71, 8.47], "O35": [5.07, 2.64, 6.75], "O38": [0.12, 6.88, 0.88], "O40": [6.71, 1.14, 0.43], "O41": [2.83, 9.17, 10.69], "O44": [5.84, 2.98, 9.34], "O46": [3.42, 1.77, 4.72], "O52": [2.64, 10.09, 6.8], "O55": [1.88, 4.27, 7.69], "O56": [6.84, 10.41, 2.69], "O58": [3.3, 3.11, 9.48], "O64": [6.08, 3.99, 2.21], "O67": [3.46, 6.85, 1.48], "Ti74": [4.44, 5.05, 2.45], "Ti75": [3.51, 4.81, 10.01], "Ti88": [2.65, 5.84, 7.09], "Ti89": [1.66, 6.33, 1.83], "Ti101": [10.63, 5.75, 10.49], "Ti103": [5.17, 2.49, 4.95]}}]}